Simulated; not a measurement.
{"material": "CoGa on Cd₂SeTe(001)", "family": "semiconductors under one contact", "design": {"semiconductor": "Cd2SeTe", "face": "(001)", "contact": "CoGa"}, "name": "CoGa on Cd₂SeTe(001)", "semiconductor": "Cd2SeTe", "semiconductor_face": "(001)", "contact": "CoGa", "contact_structure": "CsCl type", "contact_space_group": "Pm-3m", "spin": "collinear, started from parallel moments", "terminating_element": null, "segregated_element": null, "method": "Periodic cells of alternating semiconductor and contact, each with two interfaces and its own orientation of the contact, which takes the strain. The learned potential PET-MAD chose each cell's endings and arrangement. Our DFT code then relaxed all but the semiconductor's middle in r²SCAN (PAW, 480 eV). A barrier joins r²SCAN's Fermi level to the bulk's HSE06 band edges through the electrostatic potential in that middle, with spin–orbit coupling in the valence edge. It and the interface energy are means of the cell's two interfaces. The interface energy is against the bulk semiconductor and the strained contact, whose strain energy is r²SCAN's, at the chemical potentials given, which are in the middle of any range that is left free, and against the pure element for any added atoms. What any stress in that crystal adds to their difference is taken out. The comparison with measurements doesn't test that strain energy. The interface energy with no reservoir has each cell at the potentials that favour it least, of those that the two crystals allow with the difference between the two mixed elements held as given. A relaxation has settled once its forces are under 0.12 eV/Å and the next step promises under 0.03 eV, or once they are under 0.35 eV/Å and two steps have gained under 0.03 eV.", "check_against_measurements": {"summary": "The calculated electron barriers were compared with 84 published values, for cleanly laid metals and a few silicides on 16 semiconductors, and their difference between two semiconductors under one contact was 0.42 eV off (root mean square), or 0.38 eV without two partly finished cases. Diamond, SiC, GaN and ZnO were then set aside, as their barriers had been 0.6 to 1.2 eV off in separate checks of changing the contact, and on the other eleven it was 0.30 eV off, against 0.58 eV for predicting none, with barriers that were 0.16 eV too low on average, and nearly 0.4 eV on ZnS, ZnTe and CdTe. The difference between two contacts on one III–V crystal was worse than predicting none, and so was that between two nitrides or other such compounds on Si or Ge. On Ge, counting a later comparison, six of the seven contacts that were calculated under 0.35 eV measure 0.49 to 0.60. The ordered alloys, InAs, GaSb, AlSb, AlP, BP, BAs, BeTe, CdSe, the polar faces of CdS, compound contacts on any of these but Si and Ge, hole barriers, interface energies and the effect of changing the face are unchecked.", "properties": {"electron barrier": {"bar": "missed, with an error in a change of 0.42 eV, against a bar of 0.40 and 1.50 for predicting no change, once two partly finished cases are counted", "least_change_taken_as_resolved": "0.45 eV"}}, "failed": {"a barrier's change between two contacts on one III–V crystal": "an error in a change of 0.22 eV, against a bar of 0.40 and 0.17 for predicting no change", "a barrier's change between two nitrides or other such compounds on Si or Ge": "an error in a change of 0.36 eV, against a bar of 0.40 and 0.26 for predicting no change"}}, "notes": ["with one cell, the barrier is that of the arrangement found, and another search could give a different one", "every interface is clean and at 0 K; the search lets the outer 3 to 4 Å of each crystal mix, which for a reactive metal can take up most or all of the contact, as that may be only 11 Å thick", "the search is short and can miss the lowest arrangement, and the barriers have no image lowering or band bending", "the k-mesh is shifted to leave out the zone's centre, so states at a band's very edge aren't sampled; a negative barrier means that the Fermi level lies in the band, and its size is rough", "VASP supplied the band edges' small steps from the k-mesh to the true extrema, and the spin–orbit shift", "the two mixed elements' chemical potentials differ as the energies of formation of CdSe and CdTe do, or as nearly as the contact allows", "Cd₂SeTe is an ordered crystal, which stands for the alloy with equal parts", "a parent compound's calculated gap is 0.2 to 0.4 eV too narrow, so this crystal's is probably narrower than the real alloy's"], "caution": "Some of these results are doubtful; see the notes after them.", "electron_barrier_eV": -0.26, "hole_barrier_eV": 1.36, "hse06_band_gap_eV": 1.1, "interface_energy_J_per_m2": 0.84, "interface_energy_with_no_reservoir_J_per_m2": 1.24, "values_are": "means over the cells", "cells_without_a_result": 0, "barrier_standard_error_eV": 0.14, "barrier_standard_error_is": "from the 0.14 eV by which such a contact's cells usually scatter", "chemical_potentials_against_the_elements_eV": {"Cd": -0.55, "Se": -0.95, "Te": -0.55, "Co": -0.18, "Ga": -0.18}, "cells": [{"contact_face": "(100)", "contact_strains_percent": [-0.2, -0.2], "area_angstrom2": 40.5, "formula": "Cd16Co20Ga25Se10Te8", "electron_barrier_eV": -0.26, "hole_barrier_eV": 1.36, "interface_energy_J_per_m2": 0.84, "k_mesh": [4, 4, 1], "largest_force_eV_per_angstrom": 0.065, "relaxation_settled": true, "thickest_mixed_layer_angstrom": 0.0, "contact_atoms": 45, "contact_atoms_over_3.6_angstrom_from_the_semiconductors": 37, "structure_from_the_learned_potential": {"lattice_angstrom": [[4.5, 4.501, 0.0], [-4.5, 4.501, 0.0], [-2.735, 0.829, 41.165]], "species": ["Ga", "Ga", "Ga", "Ga", "Ga", "Co", "Co", "Co", "Co", "Co", "Ga", "Ga", "Ga", "Ga", "Ga", "Se", "Se", "Cd", "Cd", "Te", "Te", "Cd", "Cd", "Se", "Se", "Cd", "Cd", "Te", "Te", "Cd", "Cd", "Se", "Se", "Cd", "Cd", "Te", "Te", "Cd", "Cd", "Se", "Se", "Cd", "Cd", "Te", "Te", "Cd", "Cd", "Se", "Se", "Ga", "Ga", "Ga", "Ga", "Ga", "Co", "Co", "Co", "Co", "Co", "Ga", "Ga", "Ga", "Ga", "Ga", "Co", "Co", "Co", "Co", "Co", "Ga", "Ga", "Ga", "Ga", "Ga", "Co", "Co", "Co", "Co", "Co"], "cartesian_positions_angstrom": [[0.039, 2.287, -19.233], [-1.744, 5.897, -19.204], [-2.678, 3.181, -19.201], [0.938, 5.007, -19.196], [3.643, 4.074, -19.194], [-0.858, 4.095, -17.801], [-3.562, 4.978, -17.791], [1.854, 3.186, -17.777], [2.723, 5.894, -17.763], [0.042, 6.79, -17.514], [0.04, 2.289, -16.477], [-1.787, 5.836, -16.324], [-2.635, 3.241, -16.305], [3.617, 4.137, -16.299], [0.954, 4.934, -16.299], [2.268, 4.522, -14.154], [-2.126, 4.487, -14.128], [2.128, 2.27, -12.683], [-2.18, 2.228, -12.612], [-0.033, 6.757, -11.068], [0.003, 2.253, -10.899], [-0.002, 4.566, -9.271], [0.004, 8.945, -9.267], [2.247, 4.502, -7.821], [-2.251, 4.499, -7.817], [-2.25, 6.751, -6.324], [2.25, 6.751, -6.324], [0.0, 6.751, -4.631], [0.0, 2.25, -4.631], [0.0, 0.0, -2.94], [0.0, 4.501, -2.94], [2.25, 4.501, -1.47], [-2.25, 4.501, -1.47], [-2.25, 6.751, 0.0], [2.25, 6.751, 0.0], [0.0, 6.751, 1.693], [0.0, 2.25, 1.693], [0.0, 0.0, 3.384], [0.0, 4.501, 3.384], [2.25, 4.501, 4.854], [-2.25, 4.501, 4.854], [-2.25, 6.751, 6.324], [2.25, 6.751, 6.324], [-0.001, 6.756, 8.081], [-0.002, 2.244, 8.006], [-0.024, 4.451, 9.694], [0.017, 0.055, 9.716], [2.242, 4.443, 11.186], [-2.248, 4.472, 11.212], [-1.851, 5.8, 13.359], [-2.642, 3.138, 13.36], [0.956, 4.892, 13.373], [3.552, 4.044, 13.377], [0.004, 2.217, 13.532], [0.005, 6.718, 14.581], [-3.598, 4.9, 14.835], [-0.892, 4.034, 14.834], [1.813, 3.116, 14.855], [2.695, 5.818, 14.856], [-1.779, 5.821, 16.255], [-2.711, 3.114, 16.257], [0.897, 4.934, 16.262], [3.612, 4.0, 16.262], [0.004, 2.216, 16.293], [2.695, 5.822, 17.698], [1.813, 3.111, 17.694], [-3.598, 4.908, 17.696], [0.004, 6.718, 17.688], [-0.891, 4.026, 17.696], [0.003, 2.216, 19.112], [3.605, 4.02, 19.112], [-1.796, 5.816, 19.112], [-2.694, 3.119, 19.114], [0.905, 4.918, 19.113], [2.698, 5.81, 20.528], [1.806, 3.117, 20.536], [-3.591, 4.925, 20.526], [-0.005, 6.721, 20.532], [-0.884, 4.015, 20.529]]}, "structure_relaxed_in_r2scan": {"lattice_angstrom": [[4.5, 4.501, 0.0], [-4.5, 4.501, 0.0], [-2.746, 0.819, 41.216]], "species": ["Ga", "Ga", "Ga", "Ga", "Ga", "Co", "Co", "Co", "Co", "Co", "Ga", "Ga", "Ga", "Ga", "Ga", "Se", "Se", "Cd", "Cd", "Te", "Te", "Cd", "Cd", "Se", "Se", "Cd", "Cd", "Te", "Te", "Cd", "Cd", "Se", "Se", "Cd", "Cd", "Te", "Te", "Cd", "Cd", "Se", "Se", "Cd", "Cd", "Te", "Te", "Cd", "Cd", "Se", "Se", "Ga", "Ga", "Ga", "Ga", "Ga", "Co", "Co", "Co", "Co", "Co", "Ga", "Ga", "Ga", "Ga", "Ga", "Co", "Co", "Co", "Co", "Co", "Ga", "Ga", "Ga", "Ga", "Ga", "Co", "Co", "Co", "Co", "Co"], "cartesian_positions_angstrom": [[0.049, 2.292, -19.206], [-1.733, 5.915, -19.179], [-2.67, 3.171, -19.174], [0.95, 5.018, -19.168], [3.649, 4.073, -19.167], [-0.861, 4.11, -17.79], [-3.537, 4.975, -17.78], [1.844, 3.195, -17.74], [2.751, 5.895, -17.722], [0.055, 6.798, -17.525], [0.048, 2.294, -16.48], [-1.773, 5.851, -16.345], [-2.626, 3.245, -16.314], [3.637, 4.132, -16.308], [0.956, 4.951, -16.308], [2.278, 4.511, -14.121], [-2.106, 4.473, -14.064], [2.121, 2.258, -12.676], [-2.195, 2.215, -12.601], [-0.041, 6.752, -11.026], [-0.004, 2.246, -10.863], [0.0, 4.558, -9.264], [0.006, 8.942, -9.26], [2.25, 4.502, -7.787], [-2.248, 4.499, -7.785], [-2.25, 6.751, -6.324], [2.25, 6.751, -6.324], [0.0, 6.751, -4.631], [0.0, 2.25, -4.631], [0.0, 0.0, -2.94], [0.0, 4.501, -2.94], [2.25, 4.501, -1.47], [-2.25, 4.501, -1.47], [-2.25, 6.751, 0.0], [2.25, 6.751, 0.0], [0.0, 6.751, 1.693], [0.0, 2.25, 1.693], [0.0, 0.0, 3.384], [0.0, 4.501, 3.384], [2.25, 4.501, 4.854], [-2.25, 4.501, 4.854], [-2.25, 6.751, 6.324], [2.25, 6.751, 6.324], [0.002, 6.769, 8.038], [-0.001, 2.256, 7.966], [-0.037, 4.47, 9.677], [0.007, 0.071, 9.706], [2.241, 4.374, 11.119], [-2.255, 4.488, 11.176], [-1.826, 5.813, 13.368], [-2.635, 3.122, 13.348], [0.951, 4.886, 13.393], [3.549, 4.033, 13.387], [-0.004, 2.24, 13.526], [0.044, 6.744, 14.582], [-3.601, 4.918, 14.783], [-0.924, 4.045, 14.807], [1.808, 3.095, 14.845], [2.712, 5.783, 14.84], [-1.78, 5.825, 16.245], [-2.71, 3.106, 16.225], [0.89, 4.92, 16.242], [3.618, 3.989, 16.245], [0.002, 2.22, 16.275], [2.695, 5.807, 17.696], [1.811, 3.11, 17.707], [-3.597, 4.91, 17.699], [0.023, 6.719, 17.695], [-0.917, 4.022, 17.698], [-0.0, 2.22, 19.136], [3.606, 4.007, 19.14], [-1.792, 5.817, 19.141], [-2.694, 3.114, 19.147], [0.895, 4.908, 19.137], [2.703, 5.798, 20.58], [1.802, 3.114, 20.567], [-3.599, 4.929, 20.584], [0.005, 6.712, 20.586], [-0.897, 4.015, 20.582]]}}], "notes_on_the_results": {"notes": ["in cell 1 the two interfaces together are rich in the semiconductor's anions, as the search could choose among a face's endings and add atoms; a real contact with fewer to draw on could have another barrier", "at electron barriers under 0.14 eV the Fermi level is inside r²SCAN's own conduction band, whose electrons may hold the barrier up", "the search could add or remove atoms at the chemical potentials given, as if from a reservoir, and the interface energy includes what that gained; had the two crystals been their only source, with pure elements left over or the alloy's proportions shifted, the same cells would give 1.24 J/m², or less if those elements reacted in turn", "along (001) this ordered alloy is a stack of pure planes, and the search tried only three of each face's four endings, so which parent compound's layer meets the contact, and a surplus of up to a plane, may come from that limit or from only a slight preference", "the learned potential has no spin; in r²SCAN the moments were started parallel, and some may have turned over; no other start was tried, though another order may lie lower, and the real crystal may be antiferromagnetic or nonmagnetic"]}, "run_times": ["structure search with the learned potential PET-MAD (79 atoms): 415 s on 16 vCPUs (AMD EPYC).", "r²SCAN relaxation in our DFT code (79 atoms): 232 s on 16 vCPUs (AMD EPYC).", "r²SCAN single point in our DFT code (79 atoms): 5,139 s on 16 vCPUs (AMD EPYC).", "r²SCAN relaxation of the bulk contact, strained and unstrained, in our DFT code (2 atoms): 120 s on 4 vCPUs (Intel Xeon)."]}